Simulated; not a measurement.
{"formula": "C8H2O3Br2", "space_group": "P-1", "property": "spin–orbit splittings at the band edges", "method": {"name": "r²SCAN with spin–orbit coupling", "program": "dft", "known_error": "In our tests on 11 semiconductors with no atom heavier than tellurium, r²SCAN's split-off energies were typically 5% under the measured ones (in Carrier and Wei, arXiv:cond-mat/0403409), while its gaps are usually too narrow, and its spin splittings have had only one test against measurement (Sakano et al., arXiv:1205.3005)."}, "notes": ["The bands, and so the gap, were made self-consistent with spin–orbit coupling, with no atom moved.", "The crystal has an inversion, which with time reversal keeps every level twofold, so no band's spins are split.", "Coordinates of k are in the reciprocal axes of the conventional cell.", "The remaining notes are on the crystal's structure and ground state.", "In a crystal of molecules, the gap in r²SCAN+rVV10 was typically 35 to 45% narrower than by G₀W₀ in our tests."], "structure": {"cell": {"a": 7.236, "b": 7.438, "c": 8.335, "alpha": 104.99, "beta": 109.04, "gamma": 92.84}, "sites": [["C", "2i", -0.0006, 0.1615, 0.2888], ["C", "2i", 0.0303, 0.7042, 0.4221], ["C", "2i", 0.0788, 0.2123, 0.4736], ["C", "2i", 0.1897, 0.8015, 0.7855], ["C", "2i", 0.2196, 0.6643, 0.4998], ["C", "2i", 0.2961, 0.7154, 0.6829], ["C", "2i", 0.3134, 0.8384, 0.9725], ["C", "2i", 0.4887, 0.6963, 0.804], ["H", "2i", 0.0836, 0.0963, 0.2092], ["H", "2i", 0.301, 0.5959, 0.4188], ["O", "2i", 0.2859, 0.9117, 0.1071], ["O", "2i", 0.3717, 0.3678, 0.222], ["O", "2i", 0.4914, 0.7726, 0.9768], ["Br", "2i", 0.0744, 0.3533, 0.8265], ["Br", "2i", 0.3367, 0.166, 0.5799]], "relaxed_in": "r²SCAN+rVV10", "starting_structure": "a measured one from the Crystallography Open Database"}, "values": {"r²SCAN_gap_without_the_coupling_eV": 2.6, "r²SCAN_gap_with_the_coupling_eV": 2.59, "valence_top_at": "near k = (−0.4, 0.15, 0.5)", "conduction_bottom_at": "zone-boundary point k = (0, 0, 0.5)", "valence_spin_splitting_meV": 0, "valence_spin_splitting_coefficient_α_eV_Å": 0, "conduction_spin_splitting_meV": 0, "conduction_spin_splitting_coefficient_α_eV_Å": 0}, "ground_state": {"method": "r²SCAN+rVV10", "program": "dft", "energy_above_hull_meV_per_atom": 235, "magnetic_order": "none"}, "notes_on_the_results": {"notes": ["Without the coupling, neither edge is a threefold level that lies clear of the other bands, so no split-off energy is given.", "The remaining notes are on the crystal's structure and ground state.", "Its volume ends 6% smaller than in the measured structure from which it began. The calculation leaves out thermal and zero-point expansion."]}, "run_times": {"this_property": ["r²SCAN single point, 2 runs (30 atoms): 7 s (36 k-points) and 12 s (100 k-points) on 16 vCPUs (AMD EPYC).", "r²SCAN single point with band energies, 2 runs (30 atoms, 36 k-points): 8 s (bands at 16 k-points) and 12 s (bands at 77 k-points) on 16 vCPUs (AMD EPYC).", "r²SCAN+SOC single point with band energies (30 atoms, 36 k-points, with a search for the band edges over many further k-points): 21 s on 16 vCPUs (AMD EPYC).", "Together these used 16 vCPU-minutes."]}}